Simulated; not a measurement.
{"formula": "Zr3Cu2Zn", "space_group": "Fd-3m", "property": "electron–phonon coupling and superconductivity", "method": {"name": "Harmonic phonons and their coupling to the electrons by linear response in r²SCAN, without spin–orbit coupling, and then the isotropic Eliashberg equations, with an assumed μ* of 0.13, the conventional value (arXiv:cond-mat/9604124), which we take at the phonons' root mean square energy", "program": "dft", "known_error": "In our tests on 39 superconductors it gave 0.3 to 5.5 times the measured transition temperature, and typically 1.3 times, on 20 its λ was typically 1.5 times the value inferred from experiment, and a few metals that hardly superconduct, or don't, got transitions of up to 12 K."}, "notes": ["The mesh of phonons stands for a supercell 12 Å wide. The electrons' smearing of 0.4 eV, with which the phonons were calculated, can hide a weak charge-density wave. For the sums over the Fermi surface, the phonons and their coupling were interpolated onto a much denser mesh.", "Spin fluctuations are left out, and if they are strong here they would lower the transition, or remove it.", "Our own script gets the gap at 0 K, which is Δ and not 2Δ, from the isotropic transition by Mitrović's fit, the coherence length from that gap, and the penetration depth from λ and the plasma energy, as means over directions for a crystal without defects."], "caution": "Some of these results are doubtful; see the notes after them.", "values": {"electron_phonon_coupling_lambda": 1.03, "lambda_by_the_element_that_moves": {"Zr": 0.74, "Cu": 0.2, "Zn": 0.09}, "three_lowest_branches_share_of_lambda_percent": 24, "most_strongly_coupled_share_of_the_zone_that_gives_half_of_lambda_percent": 47, "superconducting_temperature_K": 7.1, "superconducting_temperature_at_other_mu_star_K": {"0.10": 8.5, "0.16": 5.8}, "superconducting_temperature_anisotropic_K": 7.1, "superconducting_temperature_by_mcmillans_formula_K": 7.3, "superconducting_temperature_by_allen_and_dynes_formula_K": 7.8, "superconducting_gap_meV": 1.2, "gap_spread_percent": 35, "london_penetration_depth_nm": 120, "coherence_length_nm": 18, "sommerfeld_coefficient_with_phonon_enhancement_mJ_per_K2_per_mol_of_formula_units": 25, "states_of_both_spins_at_fermi_level_per_eV_per_atom": 0.87, "plasma_energy_eV": 2.4, "root_mean_square_fermi_speed_1e6_m_per_s": 0.21, "coupling_weighted_logarithmic_mean_phonon_energy_meV": 10, "coupling_weighted_root_mean_square_phonon_energy_meV": 13, "lambda_times_mean_square_phonon_energy_meV2": 170, "phonon_energy_below_which_half_of_lambda_lies_meV": 10, "highest_phonon_energy_meV": 28}, "structure": {"origin_choice": 2, "cell": {"a": 11.858}, "sites": [["Zr", "48f", 0.4272, 0.125, 0.125], ["Cu", "32e", 0.205, 0.205, 0.205], ["Zn", "16c", 0, 0, 0]], "relaxed_in": "r²SCAN", "starting_structure": "a calculated one from the Materials Project"}, "ground_state": {"method": "r²SCAN", "program": "dft", "energy_above_hull_meV_per_atom": 57, "magnetic_order": "none"}, "notes_on_the_results": {"notes": ["The density of states is averaged over much less than 0.1 eV, and a mean over that range differs from it.", "The anisotropic transition temperature is from equations that let the gap vary over the Fermi surface, and follow the density of states away from the Fermi level. At a quarter of that temperature, the middle 90% of the states at the Fermi level have gaps of 0.97 to 1.37 meV, a spread of 35% of their mean.", "With an eighth of the points on the mesh for the Fermi surface, λ comes out 2% lower, and the transition 0.2 K lower. The density of states on the mesh for the Fermi surface is 4% below the converged one, so λ is probably about as much too low. The figure that is given for the states at the Fermi level is the converged one, and not the mesh's. The phonons' own mesh wasn't refined. At q = (0.5, 0.5, 0.5) in the reciprocal axes of the cell that is given, where a distortion would double the primitive cell, the phonons are merely interpolated, so an instability there could be missed."]}, "run_times": {"this_property": ["r²SCAN single point, 2 runs (24 atoms): 9 s (3×3×3 k-mesh) and 29 s (6×6×6 k-mesh) on 4 vCPUs (AMD EPYC).", "r²SCAN relaxation (24 atoms, 5×5×5 k-mesh, 2 steps): 10 s on 16 vCPUs (AMD EPYC).", "r²SCAN DFPT electron–phonon coupling with its ground state, Boltzmann resistivity and Eliashberg equations (24 atoms, 108 k-points, 4-point q-mesh, 2,048-point fine k- and q-mesh): 1.8 h on 60 vCPUs (Intel Xeon).", "Together these used 111 vCPU-hours."]}}